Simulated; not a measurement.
{"property": "migration barrier of a dopant or an impurity", "host": "AlAs", "host_structure": "zinc-blende", "guest": "Hf", "defect": "interstitial Hf", "charge": 1, "unpaired_electrons": 3, "choice_of_charge": "A rough first look in r²SCAN tried the charges +4, +3, +2, +1 and 0. This one was taken as the lowest of those over part of the gap. It needn't be the stable one at a given Fermi level.", "definition": "The highest point of the lowest path that was found on which the guest can travel without end in at least one direction, counted from the defect's lowest form (a form is a relaxed local minimum), at a fixed charge and spin. As for diffusion in equilibrium, the path needn't pass through that form, though a guest that starts there has to get out of it first. The guest may take a host atom's site while that atom stays beside it (within 3.3 Å for the lowest form, unless the path has a lower one, and about 4.7 Å on the way, or 0.3 Å more in the larger cell). It leaves out the energy to form the defect, and any trapping at others.", "method": "Plane-wave PAW DFT in our DFT code, on the host's r²SCAN lattice, with the supercell fixed and all atoms free. Forms were relaxed from many starts and joined by climbing-image elastic bands, in r²SCAN at 420 eV, in 64 sites with 2×2×2 k-points. The search then went on from its low forms and hops in 216 sites with one mean-value k-point. In all it took 173 relaxations and 112 bands in r²SCAN. r²SCAN's barrier is from single points on the deciding structures, at 520 eV with 2×2×2 k-points. HSE06's adds to each of those the change from r²SCAN to HSE06 in the 64-site cell, where both relaxed the forms and the bands. HSE06 had no search of its own. The number of unpaired electrons was held, and a path on which it changes could be lower. A charged cell has a uniform background, and no correction, which would nearly cancel in a barrier. There is no zero-point, thermal, spin–orbit or added dispersion term.", "known_errors": "Against measured barriers of interstitials, r²SCAN missed 13 in covalent semiconductors, mostly silicon, by 0.11 eV on average (at worst 0.75 too low); 5 of H, Li and He in TiO₂, SnO₂ and In₂O₃ by 0.42 eV on average (at worst 1.15 too low); and 10 loosely measured ones, most in nitrides, by 0.43 eV on average (at worst 1.15 too low). HSE06 did about as well. None was of a halogen or in HfO₂, ZrO₂ or Al₂O₃, and a measured barrier can include trapping or be along a harder direction. The search can miss a lower form or path. A second one, with other random starts and twice the effort, moved 3 of 97 barriers by over 0.1 eV. VASP, on the same structures, came within 0.02 eV of 18 r²SCAN barriers of closed-shell defects in hosts with a gap, on average, and 0.11 at worst.", "doubts": ["Some of these results are doubtful; see the notes after them."], "migration_barrier_eV": {"r2SCAN": 2.07, "HSE06": 2.08}, "r2SCAN_barrier_is_for_travel": "in all three dimensions", "directions": {"about": "These are r²SCAN's as relaxed, and those by extent count from form A. Directions and planes are in the conventional cell, and stand for their equivalents, which together may span more dimensions than one path does. All but the lowest had a lighter search, and so are upper bounds.", "r2SCAN_barriers_by_extent_of_travel_eV": {"in all three dimensions": 2.07}}, "path": {"about": "Structures and energies here are r²SCAN's as relaxed, before the final single points, and energies count from form A. A letter stands for all of a form's copies by symmetry, and a hop may be taken either way. Up to five of the lowest forms are listed, with those on the path. Other atoms than those named may lie well off their sites.", "forms": {"A": {"r2SCAN_energy_eV": 0.0, "is": "Hf between the sites. Nearest to the guest are 4 Al at 2.68 Å and 6 As at 2.86 Å."}, "B": {"r2SCAN_energy_eV": 0.73, "is": "Hf between the sites. Nearest to the guest are 6 As at 2.66 to 2.98 Å and 4 Al at 2.75 to 2.93 Å."}, "C": {"r2SCAN_energy_eV": 0.87, "is": "Hf between the sites. Nearest to the guest are 4 As at 2.59 to 2.64 Å, 3 Al at 2.80 to 2.81 Å and 3 Al at 3.09 to 3.11 Å."}, "D": {"r2SCAN_energy_eV": 1.71, "is": "Hf on a site of Al, with a displaced Al atom 2.7 Å from it. Nearest to the guest are 4 As at 2.59 to 2.69 Å and 1 Al at 2.74 Å."}, "E": {"r2SCAN_energy_eV": 1.87, "is": "Hf 0.6 Å from a site of Al, with a displaced Al atom 2.7 Å from it. Nearest to the guest are 4 As at 2.53 to 2.73 Å and 1 Al at 2.67 Å."}}, "hops": [{"hop": 1, "between": ["A", "B"], "largest_moves": "Al by 1.1 Å", "r2SCAN_energies_along_it_eV": [0.0, 0.06, 0.3, 0.62, 0.73]}, {"hop": 2, "between": ["E", "B"], "largest_moves": "Hf by 2.1 Å", "r2SCAN_energies_along_it_eV": [1.87, 2.07, 1.89, 1.53, 0.8, 0.73], "is_the_highest": true, "its_moments_or_occupations_change_on_the_way": true}], "a_sequence_of_hops_that_repeats": [1, 2, 2, 1], "at_the_highest_saddle": "Nearest to the guest are 3 As at 2.54 to 2.66 Å, 1 Al at 2.68 Å and 1 As at 2.98 Å."}, "other_spins_with_energies_over_this_lowest_form": [{"unpaired_electrons": 1, "lowest_form_eV": {"r2SCAN": 0.27}, "top_of_its_path_eV": {"r2SCAN": 1.39}}], "r2SCAN_as_relaxed_by_sites_in_the_supercell_eV": {"64": 2.11, "216": 2.06, "64, for the larger cell's form and saddle": 2.11}, "structures": {"about": "The cells are the host's r²SCAN ones. The atoms are those within 4.5 Å of the guest, in Å from it, as r²SCAN relaxed them. The saddle needn't lie beside the lowest form.", "space_group": "F-43m (216)", "conventional_cell_ang": [[5.678, 0.0, 0.0], [0.0, 5.678, 0.0], [0.0, 0.0, 5.678]], "supercell_ang": [[0.0, 0.0, 17.034], [17.034, 0.0, 0.0], [0.0, 17.034, 0.0]], "lowest_form": ["Hf 0.00 0.00 0.00", "Al 1.54 1.54 -1.55", "Al 1.55 -1.55 1.55", "Al -1.55 -1.55 -1.55", "Al -1.55 1.55 1.55", "As 2.86 0.00 0.00", "As 0.00 0.00 2.86", "As 0.00 -2.86 0.00", "As 0.00 2.86 0.00", "As 0.00 0.00 -2.86", "As -2.86 0.00 0.00"], "highest_saddle": ["Hf 0.00 0.00 0.00", "As 1.97 1.13 -1.13", "As -1.32 -2.14 -0.89", "As -1.32 0.89 2.14", "Al -1.10 -1.73 1.73", "As 1.48 -1.83 1.83", "Al 0.23 2.37 -2.37", "Al -2.66 -0.51 -2.22", "Al -2.66 2.22 0.51", "As -1.21 0.86 -3.68", "As -1.21 3.68 -0.86", "Al 3.13 -0.57 -2.40", "Al 3.13 2.40 0.58", "Al 0.20 -3.47 -2.33", "Al 0.20 2.33 3.47", "As -4.14 0.87 -0.86", "As 1.60 -1.98 -3.70", "As 1.60 3.71 1.98"]}, "notes_on_the_results": {"doubts": ["If the spin changes on the way, to 1 unpaired electrons, the barrier in r²SCAN could be as low as 1.39 eV. The crossing between the spins wasn't calculated."]}, "warnings_in_any_run_including_those_set_aside": {"cutoff_below_recommended": "The cutoff of 420 eV is below the recommended 500 eV.", "lost_moment": "At image 2 and image 6: An atom or the cell lost its initial magnetic moment.", "changed_orbitals": "An atom's p, d or f electrons moved to other orbitals or atoms between two SCF runs.", "changed_spin": "The magnetic moment of an atom or the cell changed by 0.4 Bohr magnetons between two SCF runs.", "neb_electronic_states": "The barrier may be based on energies from two different electronic states.", "neb_end_point": "The first end point has a residual force of 0.131 eV/Å, so the barrier from this end point is underestimated.", "barrier_in_doubt": "The path is highest at an end point, so it has no barrier, to the accuracy of force_tolerance."}, "run_times": ["a first look at one charge, with several r²SCAN relaxations side by side, in our DFT code (65 atoms): 2,367 s on 16 vCPUs (AMD EPYC).", "a stretch of the search, which is many r²SCAN relaxations and elastic bands, in our DFT code, 16 runs (65 atoms): 3,493 to 7,278 s each on 16 vCPUs (AMD EPYC).", "r²SCAN single point, in our DFT code, 6 runs (65 atoms): 44 to 97 s each on 16 vCPUs (AMD EPYC).", "a stretch of the search, which is many r²SCAN relaxations and elastic bands, in our DFT code, 3 runs (217 atoms): 6,288 to 7,626 s each on 32 vCPUs (AMD EPYC, Intel Xeon).", "r²SCAN single point, at the higher cutoff and on the finer mesh, in our DFT code, 5 runs (217 atoms): 484 to 1,086 s each on 16 vCPUs (AMD EPYC).", "r²SCAN single point, at the higher cutoff and on the finer mesh, in our DFT code, 3 runs (217 atoms): 427 to 843 s each on 32 vCPUs (AMD EPYC).", "relaxations in r²SCAN and then in HSE06, in our DFT code, 2 runs (65 atoms): 480 to 668 s each on 16 vCPUs (AMD EPYC, Intel Xeon).", "elastic bands in r²SCAN and then in HSE06, with their ends' relaxations, in our DFT code, 5 runs (65 atoms): 1,072 to 3,513 s each on 32 vCPUs (AMD EPYC, Intel Xeon).", "HSE06 single point, in our DFT code, 2 runs (65 atoms): 349 to 381 s each on 16 vCPUs (AMD EPYC).", "relaxations in r²SCAN and then in HSE06, in our DFT code (65 atoms): 506 s on 32 vCPUs (AMD EPYC)."]}